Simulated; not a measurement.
{"material": "amorphous Be₂Ta₂O₇ on GaN", "family": "amorphous insulators on GaN and silicon carbide", "design": {"channel": "GaN", "host": "Ta", "guest": "Be", "share": 0.5, "nitrogen": 0}, "what": "one cell of amorphous Be₂Ta₂O₇", "formula": "Be20Ta20O70", "method": "Quenched from the melt with the learned potential PET-MAD, which also gave the vibrations, and relaxed with its cell in r²SCAN (our DFT code). The gap with vibrations is from one snapshot, so its difference from the gap at rest is noisy. A gap is at Γ. It passes over one filled level for every 20 anions, and up to as many empty ones that are spread over fewer than ten atoms. The optical permittivity is from r²SCAN in VASP.", "check_against_measurements": {"summary": "Barriers for holes were compared with 18 photoemission values from three groups, mostly of simple oxides on GaN. A change of insulator within one group's values was 0.63 eV off, against 1.03 eV for predicting no change, but among the metal oxides alone it was hardly better than predicting no change. Barriers for electrons failed the same check (1.6 eV off, no better than no change), and oxynitrides, the interface's own dipole and the other properties are unchecked.", "properties": {"barrier for holes": {"bar": "missed, with an error in a change of 0.63 eV, where 0.5 was allowed and predicting no change gives 1.03", "least_change_taken_as_resolved": "0.65 eV"}}, "failed": {"barrier for electrons": "an error in a change of 1.63 eV, against a bar of 0.50 and 1.60 for predicting no change"}}, "known_limit": "Against 12 measured cases on GaN and SiC, ten of this method's conduction edges were within about 0.8 eV, as often high as low. MgO's was about 3 eV too low, and that of an oxide of Al and Ti 1.5 eV too high. So a change in the barrier for electrons between insulators was no better than predicting none.", "caveats": ["By our own rule, a cell is partly crystallised if its cations' strongest Bragg peak is over half a perfect crystal's. Glassy ones have 0.15 to 0.4 of it, and some lie between.", "The hybrid's gaps of these glasses can miss those of real films by about 2 eV either way. Silica's is 9.9 eV against a measured 8.9 (Afanas'ev and Stesmans, 2000), and MgO's barriers on GaN are 2.3 eV for holes and 0.1 for electrons, against a measured 1.2 and 2.8 (Supardan and colleagues, 2019)."], "quench_ps": 14.1, "partly_crystallised": false, "density_g_cm3": 5.69, "optical_permittivity_zz": 3.461, "gap_ev": {"r2scan": 4.058, "hse06": 5.156, "dielectric_dependent_pbe0": 6.298, "dielectric_dependent_pbe0_with_vibrations": 6.256}, "cations": {"Be": {"anions_around": 3.45, "median_bond_angstrom": 1.599}, "Ta": {"anions_around": 5.5, "median_bond_angstrom": 1.949}}, "largest_force_left_ev_angstrom": 0.041, "structure_from_learned_potential": {"lattice_angstrom": [[11.204, 0.0, 0.0], [0.0, 11.204, 0.0], [0.0, 0.0, 11.204]], "sites_fractional": [["Ta", 0.8739, 0.5691, 0.9412], ["O", 0.0857, 0.2843, 0.3812], ["O", 0.9031, 0.6522, 0.806], ["Ta", 0.6186, 0.7345, 0.0763], ["Be", 0.2985, 0.7565, 0.7276], ["Ta", 0.1164, 0.8195, 0.0094], ["O", 0.8019, 0.0339, 0.6306], ["Be", 0.2133, 0.4654, 0.6406], ["Be", 0.8265, 0.7219, 0.7078], ["O", 0.5924, 0.0929, 0.0646], ["Be", 0.0709, 0.5413, 0.0669], ["O", 0.3703, 0.5303, 0.1742], ["O", 0.5231, 0.3197, 0.1283], ["Be", 0.3086, 0.2922, 0.918], ["Be", 0.6652, 0.1182, 0.9532], ["Be", 0.6246, 0.5608, 0.6662], ["O", 0.4989, 0.8112, 0.1692], ["O", 0.0848, 0.7833, 0.4574], ["Be", 0.8634, 0.6672, 0.1988], ["O", 0.9658, 0.5749, 0.5746], ["O", 0.7657, 0.7017, 0.9782], ["O", 0.8652, 0.273, 0.9077], ["O", 0.5878, 0.4593, 0.7808], ["Ta", 0.795, 0.8802, 0.9258], ["O", 0.5409, 0.6632, 0.7433], ["O", 0.7808, 0.5922, 0.4128], ["Be", 0.5458, 0.4665, 0.4632], ["O", 0.537, 0.8396, 0.5811], ["O", 0.4633, 0.3449, 0.4235], ["O", 0.7352, 0.6512, 0.6233], ["O", 0.7185, 0.6587, 0.1978], ["O", 0.0622, 0.2465, 0.6271], ["O", 0.2147, 0.9139, 0.9247], ["O", 0.5803, 0.8274, 0.9291], ["Ta", 0.7246, 0.3488, 0.8316], ["Ta", 0.4484, 0.4029, 0.2432], ["O", 0.4312, 0.9151, 0.3847], ["O", 0.1281, 0.4672, 0.1697], ["O", 0.9424, 0.6042, 0.0986], ["O", 0.6486, 0.9773, 0.2743], ["Be", 0.0148, 0.2893, 0.5], ["O", 0.0274, 0.1085, 0.8827], ["O", 0.4977, 0.2095, 0.6432], ["O", 0.1966, 0.5579, 0.5421], ["Ta", 0.1333, 0.3108, 0.2262], ["Ta", 0.0136, 0.2533, 0.9805], ["O", 0.1534, 0.5063, 0.7598], ["O", 0.0783, 0.9066, 0.1494], ["Ta", 0.6165, 0.9119, 0.4167], ["O", 0.5991, 0.7284, 0.4], ["Be", 0.5147, 0.213, 0.0302], ["O", 0.6142, 0.063, 0.4933], ["O", 0.2617, 0.079, 0.7547], ["Be", 0.7334, 0.7042, 0.4888], ["O", 0.5295, 0.6054, 0.0072], ["O", 0.8908, 0.3483, 0.4924], ["Ta", 0.6425, 0.1126, 0.652], ["O", 0.3023, 0.3085, 0.257], ["O", 0.7707, 0.0407, 0.9114], ["O", 0.9735, 0.277, 0.1388], ["O", 0.2533, 0.7567, 0.1381], ["O", 0.308, 0.763, 0.5852], ["O", 0.3419, 0.7057, 0.3315], ["Be", 0.1161, 0.4192, 0.8498], ["O", 0.3116, 0.1112, 0.4819], ["O", 0.3828, 0.8661, 0.7775], ["O", 0.2851, 0.3505, 0.6216], ["O", 0.7693, 0.8495, 0.4744], ["O", 0.0204, 0.4446, 0.952], ["Be", 0.6491, 0.9981, 0.1395], ["Ta", 0.4272, 0.7181, 0.479], ["Ta", 0.9098, 0.9361, 0.5588], ["Ta", 0.3809, 0.2511, 0.5366], ["O", 0.7305, 0.2436, 0.6954], ["O", 0.3346, 0.0128, 0.1373], ["Be", 0.2959, 0.9644, 0.8223], ["Ta", 0.0455, 0.871, 0.3153], ["O", 0.8223, 0.4471, 0.7257], ["Be", 0.3129, 0.9901, 0.425], ["O", 0.6477, 0.457, 0.5589], ["Be", 0.2917, 0.1318, 0.0749], ["O", 0.3297, 0.642, 0.8196], ["O", 0.7477, 0.4662, 0.9614], ["O", 0.3749, 0.1962, 0.9884], ["Be", 0.3088, 0.6426, 0.211], ["Ta", 0.5515, 0.8351, 0.758], ["O", 0.7426, 0.8293, 0.7697], ["Be", 0.1846, 0.6267, 0.8309], ["O", 0.1644, 0.2917, 0.8751], ["O", 0.7241, 0.8887, 0.0871], ["O", 0.6144, 0.2409, 0.9099], ["O", 0.9311, 0.7923, 0.6353], ["O", 0.4574, 0.566, 0.5218], ["O", 0.5796, 0.0102, 0.7639], ["O", 0.2199, 0.9313, 0.338], ["Ta", 0.8215, 0.4832, 0.552], ["O", 0.3702, 0.4139, 0.8992], ["O", 0.5742, 0.4996, 0.3236], ["O", 0.9577, 0.9861, 0.397], ["Ta", 0.1047, 0.1269, 0.7332], ["Ta", 0.4618, 0.5445, 0.8656], ["Be", 0.6685, 0.6055, 0.3236], ["O", 0.9345, 0.76, 0.27], ["O", 0.0488, 0.0012, 0.6387], ["O", 0.9616, 0.8559, 0.9445], ["Ta", 0.0953, 0.6779, 0.5889], ["O", 0.166, 0.1919, 0.0956], ["O", 0.153, 0.7373, 0.7417], ["O", 0.1286, 0.6496, 0.9692], ["Ta", 0.3476, 0.8761, 0.2223]]}, "structure_after_r2scan": {"lattice_angstrom": [[11.178, 0.339, -0.148], [0.339, 11.49, 0.156], [-0.148, 0.156, 11.191]], "sites_fractional": [["Ta", 0.8716, 0.5705, 0.9453], ["O", 0.0895, 0.2788, 0.3892], ["O", 0.9, 0.6412, 0.8039], ["Ta", 0.6161, 0.7387, 0.0736], ["Be", 0.2973, 0.7505, 0.7233], ["Ta", 0.1099, 0.8088, 0.0049], ["O", 0.7839, 0.0357, 0.62], ["Be", 0.2136, 0.4646, 0.6383], ["Be", 0.8254, 0.7196, 0.7058], ["O", 0.6085, 0.1005, 0.0721], ["Be", 0.074, 0.5417, 0.071], ["O", 0.3636, 0.5273, 0.1813], ["O", 0.5271, 0.3176, 0.1474], ["Be", 0.3242, 0.3048, 0.9305], ["Be", 0.6768, 0.1281, 0.9609], ["Be", 0.6304, 0.565, 0.6677], ["O", 0.4924, 0.8083, 0.1646], ["O", 0.0864, 0.7781, 0.4505], ["Be", 0.8647, 0.6715, 0.1994], ["O", 0.9707, 0.5708, 0.5761], ["O", 0.7624, 0.7024, 0.9754], ["O", 0.8813, 0.2753, 0.9093], ["O", 0.5966, 0.464, 0.7787], ["Ta", 0.7837, 0.8796, 0.9212], ["O", 0.5452, 0.6673, 0.746], ["O", 0.7844, 0.5971, 0.4126], ["Be", 0.5517, 0.4711, 0.4682], ["O", 0.5275, 0.8383, 0.5765], ["O", 0.4851, 0.3544, 0.431], ["O", 0.7367, 0.6508, 0.6237], ["O", 0.7202, 0.6624, 0.1975], ["O", 0.0586, 0.231, 0.6309], ["O", 0.2034, 0.8997, 0.9188], ["O", 0.5828, 0.8376, 0.9249], ["Ta", 0.735, 0.3453, 0.8292], ["Ta", 0.4598, 0.4098, 0.2569], ["O", 0.4212, 0.9128, 0.3747], ["O", 0.1312, 0.4649, 0.178], ["O", 0.9461, 0.6081, 0.1027], ["O", 0.642, 0.9671, 0.2716], ["Be", 0.0156, 0.2835, 0.504], ["O", 0.0503, 0.1177, 0.8987], ["O", 0.473, 0.2092, 0.6127], ["O", 0.2015, 0.5647, 0.5458], ["Ta", 0.1423, 0.3138, 0.2389], ["Ta", 0.0328, 0.2616, 0.9871], ["O", 0.1622, 0.5032, 0.7623], ["O", 0.0681, 0.8951, 0.1426], ["Ta", 0.604, 0.9118, 0.4152], ["O", 0.5967, 0.7285, 0.4017], ["Be", 0.53, 0.2221, 0.0428], ["O", 0.5978, 0.0578, 0.4854], ["O", 0.2535, 0.0607, 0.7507], ["Be", 0.7293, 0.7045, 0.4882], ["O", 0.5314, 0.6138, 0.0079], ["O", 0.8938, 0.3507, 0.4898], ["Ta", 0.6183, 0.1184, 0.6429], ["O", 0.3123, 0.3175, 0.3065], ["O", 0.764, 0.0384, 0.9036], ["O", 0.9891, 0.2801, 0.1444], ["O", 0.2525, 0.7544, 0.132], ["O", 0.307, 0.7631, 0.5829], ["O", 0.3419, 0.7089, 0.3281], ["Be", 0.124, 0.427, 0.8603], ["O", 0.3056, 0.1133, 0.4579], ["O", 0.3778, 0.8541, 0.7778], ["O", 0.2635, 0.3476, 0.5905], ["O", 0.7599, 0.847, 0.4782], ["O", 0.0238, 0.4494, 0.9577], ["Be", 0.6544, 0.9939, 0.1399], ["Ta", 0.4256, 0.7193, 0.4785], ["Ta", 0.8933, 0.9332, 0.5579], ["Ta", 0.357, 0.2611, 0.4921], ["O", 0.7073, 0.2374, 0.7036], ["O", 0.335, 0.0093, 0.1277], ["Be", 0.2868, 0.9471, 0.822], ["Ta", 0.0362, 0.87, 0.3123], ["O", 0.8309, 0.4318, 0.721], ["Be", 0.3029, 0.9938, 0.409], ["O", 0.6564, 0.4671, 0.5607], ["Be", 0.311, 0.1374, 0.0793], ["O", 0.3333, 0.6369, 0.8154], ["O", 0.7548, 0.4667, 0.9555], ["O", 0.3921, 0.2045, 0.9991], ["Be", 0.3113, 0.6451, 0.2114], ["Ta", 0.5475, 0.8352, 0.751], ["O", 0.7373, 0.8283, 0.7632], ["Be", 0.1895, 0.6222, 0.8291], ["O", 0.1815, 0.3069, 0.8987], ["O", 0.7232, 0.8852, 0.0849], ["O", 0.629, 0.255, 0.9275], ["O", 0.9273, 0.7869, 0.6327], ["O", 0.459, 0.5693, 0.5238], ["O", 0.5633, 0.0084, 0.7464], ["O", 0.2084, 0.9332, 0.3275], ["Ta", 0.8284, 0.4846, 0.5514], ["O", 0.3893, 0.4184, 0.9071], ["O", 0.5788, 0.5091, 0.3238], ["O", 0.946, 0.9808, 0.399], ["Ta", 0.0943, 0.1078, 0.7356], ["Ta", 0.472, 0.5456, 0.8675], ["Be", 0.6696, 0.6116, 0.324], ["O", 0.9269, 0.7654, 0.2692], ["O", 0.0272, 0.9885, 0.6536], ["O", 0.9522, 0.847, 0.9362], ["Ta", 0.0897, 0.6777, 0.588], ["O", 0.1925, 0.2044, 0.116], ["O", 0.1517, 0.7324, 0.7388], ["O", 0.1321, 0.6426, 0.9689], ["Ta", 0.3383, 0.8739, 0.2148]]}, "run_times": ["r²SCAN and HSE06 on the channel's crystal in our DFT code (4 atoms): 11 s on 16 vCPUs (Intel Xeon).", "melt, quench and vibrations of the glass with PET-MAD, 6 runs (110 atoms): 1,181 to 3,179 s each on 4 vCPUs (AMD EPYC, Intel Xeon).", "r²SCAN relaxation of the glass in our DFT code, 6 runs (110 atoms): 138 to 606 s each on 16 vCPUs (AMD EPYC, Intel Xeon).", "levels of the glass in our DFT code, once with HSE06 and twice with dielectric-dependent PBE0, 6 runs (110 atoms): 315 to 373 s each on 16 vCPUs (AMD EPYC, Intel Xeon).", "melt and quench of the insulator on the channel with PET-MAD, 10 runs (298 atoms): 707 to 2,955 s each on 16 vCPUs (AMD EPYC, Intel Xeon).", "r²SCAN relaxation of the stack in our DFT code, 10 runs (388 atoms): 319 to 701 s each on 16 vCPUs (AMD EPYC, Intel Xeon)."]}